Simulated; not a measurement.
{"formula": "Au5In4Ga", "space_group": "P1", "property": "plasma frequency and Fermi velocity", "method": {"name": "r²SCAN", "program": "The DFT code and BoltzTraP2 26.3.1", "known_error": "In our tests on 28 metals, its plasma frequencies missed the measured ones by 13% in the median and were mostly too high, most of all in the magnets Fe and FeSn, at 1.7 and 2.6 times the measured."}, "notes": ["BoltzTraP2 interpolated the bands from 11666 irreducible k-points. The sums over the Fermi surface are at 300 K, without spin–orbit coupling. The plasma frequency is Drude's, unscreened. All electrons are taken to have one mean free path λ, which isn't calculated. Correlations that make electrons heavier are left out."], "values": {"plasma_frequency_eV": 6.58, "rms_fermi_velocity_1e5_m_per_s": 10.3, "resistivity_times_mean_free_path_1e-16_ohm_m2": 12.3, "lowest_plasma_frequency_eV": 6.26, "highest_plasma_frequency_eV": 7.01, "resistivity_times_mean_free_path_along_best_axis_1e-16_ohm_m2": 11.2, "resistivity_times_mean_free_path_along_worst_axis_1e-16_ohm_m2": 13.5}, "structure": {"cell": {"a": 5.457, "b": 6.419, "c": 6.515, "alpha": 89.04, "beta": 102.21, "gamma": 110.7}, "sites": [["Au", "1a", 0, 0, 0], ["Au", "1a", 0.132, 0.8501, 0.623], ["Au", "1a", 0.5294, 0.6726, 0.1716], ["Au", "1a", 0.6773, 0.527, 0.8107], ["Au", "1a", 0.875, 0.1626, 0.3829], ["In", "1a", 0.0256, 0.6061, 0.2384], ["In", "1a", 0.1184, 0.4081, 0.7836], ["In", "1a", 0.4249, 0.2709, 0.4122], ["In", "1a", 0.5301, 0.0968, 0.9722], ["Ga", "1a", 0.5813, 0.824, 0.561]], "relaxed_in": "r²SCAN", "starting_structure": "a calculated one from the Alexandria database"}, "ground_state": {"method": "r²SCAN", "program": "dft", "energy_above_hull_meV_per_atom": 55, "magnetic_order": "none"}, "notes_on_the_results": {"notes": ["The plasma frequency is 7.01 eV at 18° from [1−11], 6.46 at 18° from [110] and 6.26 at 15° from [1−1−1], with a root mean square of 6.58. On their own k-mesh, these sums have 0.32 states per eV and atom at the Fermi level.", "The resistivity times λ is 11.2 × 10⁻¹⁶ Ω m² at 14° from [1−11], 12.5 at 15° from [110] and 13.5 at 9° from [1−1−1], with a harmonic mean of 12.3."]}, "run_times": {"this_property": ["r²SCAN single point with band energies, 22 runs (10 atoms, 210 k-points): from 30 s (bands at 190 k-points) to 73 s (bands at 1,167 k-points) on 16 vCPUs (AMD EPYC), summing to 20 min.", "BoltzTraP2, band interpolation and Boltzmann transport, 3 runs (10 atoms, 6 bands): from 12 s (190 irreducible k-points) to 21 s (1,486 irreducible k-points) on 4 vCPUs (AMD EPYC), summing to 49 s.", "BoltzTraP2, band interpolation and Boltzmann transport, 2 runs (10 atoms, 6 bands): 43 s (4,106 irreducible k-points) and 7.0 min (11,666 irreducible k-points) on 32 vCPUs (AMD EPYC).", "Together these used 9.5 vCPU-hours."]}}